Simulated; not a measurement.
{"formula": "Ru2TaIn", "space_group": "P4/mmm", "property": "optical response and colour of a metal", "method": {"name": "r²SCAN", "program": "dft", "known_error": "In our tests on 21 metals, its reflectance near 633 nm missed the measured one by 4 percentage points in the median, but by 19 to 28 in copper, TiN and AuAl₂, and in an earlier test by 38 in VN."}, "notes": ["The spectrum is that of independent particles, without local fields or spin–orbit coupling. The free electrons' damping isn't calculated, but taken as 0.1 eV. The transitions between bands are smeared by 0.1 eV, and their lifetimes, which would smooth peaks and dips, are left out.", "A reflectance is a flat surface's at normal incidence, and the colour is that of its mirror reflection in daylight. They and ε are means over polarisations. The film is free-standing and has that mean ε, and the sunlight is AM1.5G. The sphere is far smaller than the wavelength, and a value for a range is a mean over photon energy.", "The lowest plasmon is taken as the first energy at which ε₁ rises through zero with an ε₂ under 2, or under 5 if that zero is sharp. The strongest peak of energy loss can lie far higher. Over 8 eV ε₁ often grazes zero, so the plasmon can be many eV wide, and another zero could have counted. Its energy hasn't been tested against measurement."], "values": {"unscreened_plasma_energy_of_free_electrons_eV": 2.15, "least_unscreened_plasma_energy_over_polarisations_eV": 1.12, "polarisation_of_plasmon_and_onset": "across c", "lowest_plasmon_eV": 14.12, "interband_onset_eV": null, "reflectance_percent": {"450 nm": 55, "550 nm": 54, "633 nm": 51, "650 nm": 51}, "permittivity_at_633_nm": {"ε1": 22, "ε2": 22}, "interband_ε2": {"0.5 eV": 19, "0.75 eV": 14, "1 eV": 13, "1.25 eV": 16, "1.5 eV": 20, "2 eV": 23, "3 eV": 23, "5 eV": 17}, "colour_CIELAB": {"L*": 78, "a*": -2, "b*": -1, "C*": 2}, "sunlight_absorbed_by_an_opaque_piece_percent": 48, "daylight_through_a_10_nm_film_percent": 15, "width_of_hyperbolic_range_eV": 0.0, "absorption_of_a_small_sphere_in_water_um2_per_um3": {"400 to 700 nm": 7.3, "700 to 1350 nm": 2.4}, "mean_interband_ε2_from_800_to_2500_nm": 16}, "structure": {"cell": {"a": 3.184, "c": 6.347}, "sites": [["Ru", "2g", 0, 0, 0.2332], ["Ta", "1c", 0.5, 0.5, 0], ["In", "1d", 0.5, 0.5, 0.5]], "relaxed_in": "r²SCAN", "starting_structure": "a calculated one from the Open Quantum Materials Database"}, "ground_state": {"method": "r²SCAN", "program": "dft", "energy_above_hull_meV_per_atom": 16, "magnetic_order": "none"}, "notes_on_the_results": {"notes": ["The free electrons' plasma energy is 2.15 eV (2.5 across c and 1.1 along c). The plasmon is given for light polarised across c, where the crystal conducts best. That polarisation's ε₁ first rises through zero at 0.51 eV, but with an ε₂ of 28 that is too damped to count as a plasmon. The lowest zero that is sharp, or has little loss, is the plasmon at 14.12 eV.", "Up to 8 eV, the mean ε₂ of the transitions between bands has a local peak of 29 at 2.6 eV. For light polarised across c, the ε₂ of the transitions between bands is already over 1 at 0.3 eV, the lowest energy that is looked at, so no onset is given. A clear window, in which it stays under 1 just above the plasmon, is looked for only where the plasmon lies under 5 eV.", "At 633 nm, depending on the polarisation, it reflects 50% across c and 54% along c, a contrast of 4 points.", "The absorption of a small sphere of it in water has no strong, clear peak between 0.5 and 5 eV, but rises to 30 μm² per μm³ by 5 eV. The sphere's plasmon needs ε₁ near −3.5 and a small ε₂.", "From 3.85 eV to 4.50 eV, ε₁ is negative for one polarisation and positive for another, and that is the widest of several such stretches. But to count as hyperbolic it has to be larger in size than ε₂ in both, and no such range is 0.05 eV wide. Within that stretch it comes nearest at 4.04 eV, where ε is −2.2 + 16i across c and 8.0 + 21i along c.", "The remaining notes are on the crystal's structure and ground state.", "The crystal lies 16 meV per atom above another structure of this formula, one from the Materials Project in space group Fm-3m."]}, "run_times": {"this_property": ["r²SCAN single point with independent-particle optics (4 atoms, 968 k-points, 484-point k-mesh for the optics, 65 bands, k·p interpolation between the k-points): 36 s on 4 vCPUs (AMD EPYC)."]}}